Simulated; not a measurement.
{"formula": "NaPdPtO4", "space_group": "Imma", "property": "relaxed structure and formation energy", "method": {"name": "r²SCAN", "program": "our DFT code", "known_error": "On oxides and halides in our tests, it missed measured formation enthalpies by 0.07 eV per atom and volumes by 1% on average. Its competing phases and elements may have used any of our builds. Put on one zero, their energies agreed within 0.13 meV per atom in nine of ten, but about one magnetic run in fifty ended in another state."}, "notes": ["A learned potential took the relaxation's first steps, and DFT finished it. No distortion of lower symmetry was looked for, except any that an order of spins or orbitals brings, so the crystal may be unstable against one.", "The values with spin–orbit coupling rest on a further run, with no atom moved and the spins started along c. All the others leave it out. In our tests on six compounds, our DFT code and VASP differed by 0.01 eV per atom on average in the coupling's effect on the formation energy.", "The hull is built from a list of measured and predicted phases of these elements, in the same method. Most of those were relaxed by a learned potential and then loosely by DFT, which in a few left the potential's cell as it was.", "In our tests the cohesive energies of 22 transition metals missed by 0.4 eV per atom on average, and a compound carries its elements' errors in proportion.", "A label such as O1 counts that element's sites, in the structure's order.", "The formation energy is relative to bcc Na, fcc Pd (ferromagnetic in r²SCAN, unlike the real metal; the moments lower that metal by about 10 meV per Pd atom), fcc Pt and O₂ molecules.", "Our list of phases has no other structure of this formula, so none was compared.", "Its gap is called direct or indirect in the zone of the magnetic cell, which is twice as large as the crystal's primitive cell and folds its bands.", "r²SCAN can choose the wrong magnetic order, or give one to a crystal that really has none."], "caution": "Some of these results are doubtful; see the notes after them.", "structure": {"cell": {"a": 6.096, "b": 6.227, "c": 9.413}, "sites": [["Na", "4e", 0, 0.25, 0.6407], ["Pd", "4c", 0.25, 0.25, 0.25], ["Pt", "4a", 0, 0, 0], ["O", "8h", 0, 0.0361, 0.213], ["O", "8i", 0.2118, 0.25, 0.0046]], "relaxed_in": "r²SCAN", "before_relaxation": {"source": "a calculated one from the Alexandria database", "space_group": "Imma", "cell": {"a": 6.183, "b": 6.314, "c": 9.582}, "sites": [["Na", "4e", 0, 0.25, 0.6409], ["Pd", "4c", 0.25, 0.25, 0.25], ["Pt", "4a", 0, 0, 0], ["O", "8h", 0, 0.0363, 0.2121], ["O", "8i", 0.211, 0.25, 0.0044]]}}, "values": {"formation_energy_eV_per_atom": -0.888, "energy_above_hull_meV_per_atom": 22, "cohesive_energy_eV_per_atom": 4.06, "band_gap_eV": 0.79, "gap_is_direct": false, "least_direct_gap_eV": 1.02, "density_g_per_cm3": 7.22, "volume_Å3_per_atom": 12.76, "magnetic_order": "antiferromagnetic", "kind_of_order_is_decided_in_this_method": true, "net_moment_μB_per_formula_unit": 0.0, "formation_energy_with_spin_orbit_eV_per_atom": -0.902, "band_gap_with_spin_orbit_eV": 0.78, "dimensions_of_bonding": 3, "is_polar": false, "nearest_neighbours_Å": {"Pt–O": 2.02, "Pd–O": 2.05, "Na–O": 2.23}, "neighbours": {"Na": "4 O (2 at 2.23 and 2 at 2.25 Å) [NaO₄ tetrahedron, angles 104 to 112°]", "Pd": "6 O (4 at 2.05 and 2 at 2.32 Å)", "Pt": "6 O at 2.02 Å [PtO₆ octahedron, angles 79 to 101°]", "O1": "1 Pt at 2.02 Å, 2 Pd at 2.05 Å and 1 Na at 2.25 Å", "O2": "2 Pt at 2.02 Å (101° apart), 1 Na at 2.23 Å and 1 Pd at 2.32 Å"}, "shortest_distances_of_other_pairs_Å": {"Pd–Pd": 3.05, "Pt–Pt": 3.11, "Pd–Pt": 3.21, "Na–Pd": 3.62, "Na–Pt": 3.67, "Na–Na": 3.68}, "lowest_mixture_of_other_formulas": [{"formula": "NaPt3O6", "space_group": "Cmmm", "share_of_atoms": 0.381, "formation_energy_eV_per_atom": -0.862, "structure_is_from": "Alexandria"}, {"formula": "NaPd3O6", "space_group": "P2/m", "share_of_atoms": 0.333, "formation_energy_eV_per_atom": -0.752, "structure_is_from": "our own calculations"}, {"formula": "Na2PtO3", "space_group": "Fddd", "share_of_atoms": 0.171, "formation_energy_eV_per_atom": -1.335, "structure_is_from": "the Materials Project"}, {"formula": "NaPd3O4", "space_group": "Pm-3n", "share_of_atoms": 0.114, "formation_energy_eV_per_atom": -0.891, "structure_is_from": "the Materials Project"}], "energy_above_that_mixture_meV_per_atom": 22}, "notes_on_the_results": {"notes": ["Through its 4 O, Na shares corners with 6 Pd and 6 Pt. Through its 6 O, Pd shares edges with 2 Pd and 4 Pt, and corners with 6 Na. Through its 6 O, Pt shares edges with 4 Pd and 2 Pt, and corners with 6 Na.", "Without a U, the gap in r²SCAN of a compound with moments on an open d shell can be several times too narrow."]}, "run_times": {"relaxation_and_ground_state": ["The learned potential PET-MAD, first guess at the structure, which DFT may not use (14 atoms): 16 s on 4 vCPUs (AMD EPYC).", "Our DFT code, r²SCAN single point, 5 runs (14 atoms): from 10 s (5×5×5 k-mesh, light settings) to 52 s (192 k-points, spin-polarised) on 4 vCPUs (Intel Xeon), summing to 2.3 min.", "Our DFT code, r²SCAN single point, 9 runs (spin-polarised): from 4 s (14 atoms, 5×5×5 k-mesh, light settings) to 42 s (28 atoms, 64 k-points, light settings) on 16 vCPUs, summing to 2.6 min.", "Our DFT code, r²SCAN relaxation (14 atoms, 6×6×6 k-mesh, spin-polarised, 8 steps): 40 s on 16 vCPUs (Intel Xeon).", "Our DFT code, r²SCAN single point with band energies, 4 runs (28 atoms, spin-polarised): from 24 s (96 k-points, bands at 15 k-points) to 45 s (96 k-points, bands at 14 k-points) on 16 vCPUs, summing to 2.0 min.", "Our DFT code, r²SCAN+SOC single point with band energies (28 atoms, 36 k-points, bands at 16 k-points): 21 s on 16 vCPUs (AMD EPYC).", "Together these used 1.7 vCPU-hours."]}}